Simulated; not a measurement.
{"formula": "Fe7Sb10O18Br8", "space_group": "P-1", "property": "Bader charges", "method": {"name": "r²SCAN+U+rVV10 (U = 2.5 eV on Fe), with Bader's analysis of the density", "program": "our DFT code", "known_error": "In our tests on over 100 crystals, our DFT code's and VASP's mean charges of an element differed by 0.01 e in the median, and by about 0.3 e at most, in perchlorates, where our DFT code's match a calculation with all the electrons."}, "notes": ["Sites are numbered by element in the order of the structure's list, and are given only where an element's atoms differ by 0.05 e or more.", "A Bader charge is not an oxidation state: in a salt it's usually smaller, and in an alloy it also counts how the atoms share the space.", "Our own script averages the atoms' charges, and gives any maximum of the density on a bond between two like atoms of a non-metal or metalloid to those atoms.", "The values leave out spin–orbit coupling.", "The remaining notes are on the crystal's structure and ground state.", "In our tests on oxides, the gap in r²SCAN with a U missed measured ones by 0.5 eV on average, and was about as often too wide as too narrow.", "r²SCAN+U+rVV10 can choose the wrong magnetic order, or give one to a crystal that really has none."], "caution": "The crystal's structure or ground state is in some doubt; see the notes after the results.", "structure": {"cell": {"a": 9.975, "b": 9.978, "c": 10.125, "alpha": 72.12, "beta": 64.1, "gamma": 64.5}, "sites": [["Fe", "1a", 0, 0, 0], ["Fe", "2i", 0.0194, 0.6391, 0.8676], ["Fe", "2i", 0.3403, 0.4691, 0.591], ["Fe", "2i", 0.3539, 0.7331, 0.7002], ["Sb", "2i", 0.0197, 0.328, 0.7671], ["Sb", "2i", 0.3119, 0.792, 0.3458], ["Sb", "2i", 0.3232, 0.4282, 0.9693], ["Sb", "2i", 0.33, 0.1354, 0.8687], ["Sb", "2i", 0.3327, 0.0875, 0.4798], ["O", "2i", 0.0645, 0.5476, 0.0761], ["O", "2i", 0.0985, 0.1491, 0.9064], ["O", "2i", 0.2156, 0.2763, 0.0207], ["O", "2i", 0.2555, 0.3004, 0.7071], ["O", "2i", 0.2608, 0.5607, 0.7954], ["O", "2i", 0.3746, 0.9567, 0.3477], ["O", "2i", 0.4051, 0.6555, 0.4963], ["O", "2i", 0.4382, 0.9123, 0.6116], ["O", "2i", 0.478, 0.2658, 0.816], ["Br", "2i", 0.02, 0.6461, 0.6069], ["Br", "2i", 0.0669, 0.9368, 0.7163], ["Br", "2i", 0.2808, 0.7774, 0.9884], ["Br", "2i", 0.3581, 0.4454, 0.3172]], "relaxed_in": "r²SCAN+U+rVV10 (U = 2.5 eV on Fe)", "starting_structure": "a measured one from the Crystallography Open Database"}, "values": {"mean_charges_e": {"Fe": 1.41, "Sb": 1.93, "O": -1.32, "Br": -0.68}, "charges_of_unlike_sites_e": {"Fe1": 1.35, "Fe2": 1.43, "Fe3": 1.43, "Fe4": 1.39, "Sb1": 1.87, "Sb2": 1.93, "Sb3": 1.95, "Sb4": 1.98, "Sb5": 1.91}, "mean_basin_volumes_Å3": {"Fe": 10.8, "Sb": 21.5, "O": 13.8, "Br": 33.4}}, "ground_state": {"method": "r²SCAN+U+rVV10", "program": "our DFT code", "energy_above_hull_meV_per_atom": 0, "magnetic_order": "ferrimagnetic", "kind_of_order_is_decided_in_this_method": false}, "notes_on_the_results": {"notes": ["The remaining notes are on the crystal's structure and ground state.", "The magnetic order is undecided, since the lowest states are too close to rank with confidence."]}, "run_times": {"this_property": ["Our DFT code, r²SCAN+U+rVV10 single point with Bader charges (43 atoms, 4×4×4 k-mesh, spin-polarised): 8.4 min on 16 vCPUs (AMD EPYC)."]}}